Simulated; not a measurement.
{"property": "hyperfine couplings of a paramagnetic defect, as ESR and ENDOR would see them", "host": "zinc-blende GaAs", "formula": "GaAs", "defect": "As on a site of Ga next to an interstitial H", "symbol": "As_Ga–H_i", "charge": 0, "spin_S": "1/2", "method": "Every coupling is calculated by DFT, and not measured, in the plane-wave PAW program VASP 6.6.1 (a patched build), with the tensors as in Szász, Hornos, Marsman and Gali (Phys. Rev. B 88, 075202). Each is under its method's name: the screened hybrid HSE06; DD-PBE0, an unscreened hybrid with a share of 1/ε∞ = 0.086 of exact exchange (with ε∞ from r²SCAN in our DFT code); the meta-GGA r²SCAN; or the GGA PBEsol. With less exact exchange a trapped carrier tends to spread further. The cell has 216 sites, on r²SCAN's lattice from our DFT code, with one mean-value k-point, a cutoff of 400 eV and the PAW files As_GW, Ga_GW and H. The starting structure and the spin came from an earlier search over sites, shapes and spins, in r²SCAN and HSE06 in our DFT code. HSE06 relaxed it at that spin, aiming at forces under 0.05 eV/Å. Each method was then made self-consistent at that one structure and spin, from HSE06's orbitals. To show the one k-point's error, which is probably smaller in the hybrids, PBEsol was also run on a 2×2×2 Monkhorst–Pack mesh. It leaves out the frozen core's polarisation at As and Ga. No quadrupole coupling is given for Ga, as the field gradient there depends too much on the PAW file or on spin–orbit coupling. The calculation is scalar-relativistic, with no spin–orbit coupling, and so has no g shift and no orbital term. It has no vibrations either. Nuclear spins, moments and abundances are from EasySpin's table, after Stone (IAEA INDC(NDS)-0658 and 0650).", "lab_check": "For nuclei other than transition-metal guests' own, the method passed its check against 73 measured couplings of 45 centres: HSE06's median error in a coupling's size was 7%, with 65 within 30%. DD-PBE0's was 7%, r²SCAN's 10% and PBEsol's 19%. HSE06's median error in 16 measured quadrupole couplings' sizes was 8%, and 58 of 71 centres had the point group of their source's model. Signs weren't checked, and many of the measured values were read from abstracts or from others' tables. Another 8 measured centres have no finished calculation.", "known_error": "In tests in HSE06 on a few centres, the largest coupling of the atom with the most spin changed by up to 7% in a cell twice as large (5 centres, in SiC, AlN, Si₃N₄ and HfO₂), by up to 3% with a higher cutoff and finer grids (9 centres), and by under 1% when relaxed further (10). In the first two of those tests, weaker couplings changed by up to 11% and 6%. All of those were at the Γ point. For five more centres in smaller cells of InGaZnO₄, In₂O₃ and ZnO, three of them at a mean-value point, the higher cutoff and finer grids changed none by over 4%. In narrower gaps the spin reaches further, and the errors are larger: for Se⁺ in Si, in PBEsol, 512 sites on a mesh changed the nearest Si's coupling by about 20%, and a weaker one by over a factor of two. Each PAW file was tested on a few small radicals or free ions, against all-electron X2C in PySCF in the same functional, with the coupling's operator by our own code. Each isotope below has VASP's error in a for the worst test with s-like spin, and for the worst with pure p or d spin, whose a comes from polarisation alone, where there was such a test. Those errors are percentages of the all-electron HSE06 value, and a positive one lies on the side away from zero. With p or d spin, much of r²SCAN's and PBEsol's difference from HSE06 in a is this error in the core's treatment, so b and the atoms' spins compare the functionals more fairly. The field gradients weren't tested in that way. Quadrupole couplings of B, Zn, Ga, Ge and In may be somewhat off. Searching 61 defects again, with three times the random moves, found a lower state at 7 of their 183 stable charges (4%).", "definitions": "Couplings are for H = S·A·I, with the state's whole spin S, and include the sign of the isotope's magnetic moment. The isotropic part a is the contact term. The axial part b is half of the dipolar principal value of largest size, so an axial tensor has a + 2b along its axis and a − b across it. At g = 2, 28.0 MHz splits a line by 1 mT. Vzz is the electric field gradient's principal value of largest size, and η is |Vxx − Vyy|/|Vzz|. In the methods other than HSE06, b and Vzz are from the principal values whose axes lie nearest to HSE06's. An atom's spin is the net spin, in electrons, of all the space that is nearer to it than to any other atom, so a vacancy's is shared among its neighbours. The parts by angular momentum are those within its PAW sphere, which misses much of a diffuse orbital and can take in some of a neighbour's. Places are in Å from the defect's middle. They and the axes are in the Cartesian frame of the primitive cell below. A small v is a vacancy.", "notes": ["In the search this charge was never the lowest, at any Fermi level in the gap, so it would be seen only out of equilibrium, as after light or irradiation."], "structure_in_HSE06": {"in_words": "One As lies 0.63 Å from a 4-fold site of Ga, with 1 H at 1.56 Å and 4 As at 2.52 to 2.95 Å. One H lies between the sites, with 1 As at 1.56 Å. Those two atoms are 1.56 Å apart.", "atoms_as_element_x_y_z_spin": ["As -0.45 0.45 -0.45 0.08", "H 0.45 -0.45 0.45 0.00", "As 0.72 -0.72 -2.35 0.19", "As 0.71 2.35 0.72 0.19", "As -2.35 -0.72 0.72 0.19", "Ga 2.07 -2.07 -0.82 0.00", "Ga 2.07 0.82 2.07 0.00", "Ga -0.82 -2.07 2.07 0.00", "As -2.15 2.15 -2.15 0.07", "As 3.44 -0.60 0.60 0.00", "As 0.60 -3.44 0.60 0.00", "As 0.60 -0.60 3.44 0.00"]}, "spin_on_all_atoms_by_element": {"HSE06": {"As": 0.87, "Ga": 0.13, "H": 0.0}, "DD-PBE0": {"As": 0.84, "Ga": 0.15, "H": 0.01}, "r²SCAN": {"As": 0.87, "Ga": 0.13, "H": 0.0}, "PBEsol": {"As": 0.81, "Ga": 0.17, "H": 0.01}, "PBEsol on the mesh": {"As": 0.82, "Ga": 0.17, "H": 0.01}}, "isotopes": {"⁷⁵As": {"I": "3/2", "γ/2π_MHz/T": 7.315, "Q_barn": 0.314, "natural_abundance_percent": 100.0, "tests_on_radicals": {"with s-like spin": {"all_electron_a_in_HSE06_MHz": 1127, "VASP's_error_percent": {"HSE06": 2, "r²SCAN": -3, "PBEsol": 3}}, "with pure p spin": {"all_electron_a_in_HSE06_MHz": -25.0, "VASP's_error_percent": {"HSE06": 43, "r²SCAN": 218, "PBEsol": -30}}, "VASP's_error_in_b_in_HSE06_percent": 1}}, "¹H": {"I": "1/2", "γ/2π_MHz/T": 42.577, "natural_abundance_percent": 99.9885, "tests_on_radicals": {"with s-like spin": {"all_electron_a_in_HSE06_MHz": 1440, "VASP's_error_percent": {"HSE06": 0, "r²SCAN": 1, "PBEsol": 0}}}}, "⁶⁹Ga": {"I": "3/2", "γ/2π_MHz/T": 10.248, "Q_barn": 0.171, "natural_abundance_percent": 60.108, "tests_on_radicals": {"with s-like spin": {"all_electron_a_in_HSE06_MHz": 1783, "VASP's_error_percent": {"HSE06": 1, "r²SCAN": -4, "PBEsol": 1}}, "with pure p spin": {"all_electron_a_in_HSE06_MHz": -310, "VASP's_error_percent": {"HSE06": 6, "r²SCAN": 39, "PBEsol": 2}}, "VASP's_error_in_b_in_HSE06_percent": 3}}}, "about_the_shells": "No symmetry was imposed on the runs. The approximate point group has those of the crystal's operations that keep the nearby atoms within 0.07 Å (0.2 Å in a flexible network, if its bonds match), and the main spins and their couplings within 15%, in HSE06 or on a mesh if one was run. Spins and tensors are averaged over it, since the supercell and its k-point often have less symmetry than the defect. Where they split like nuclei by more than that, the group found is too low. A shell is the nuclei of one element that lie about as far from the defect's middle and whose principal values match within about 5% of the largest, by symmetry or by chance. Its values are their mean, and its place, neighbours and axis are those of one of them. Only the defect's own atoms, those with the most spin and the most strongly coupled are given, and none that lies nearly as close to the defect's image in the next cell. The values are for one frozen structure, whose spin can be gathered on fewer atoms than ESR finds. A real centre that hops or tunnels between like distortions shows their average, and one on another of the host's sites may differ.", "approximate_point_group": "C3v", "shells": [{"nucleus": "⁷⁵As", "count": 1, "role": "the defect's own", "place_Å": "-0.45 0.45 -0.45", "from_the_nearest_atom_with_the_most_spin_Å": 2.52, "neighbours": "1 H at 1.56 Å and 3 As at 2.52 Å", "spin_on_each_atom": {"HSE06": 0.084, "DD-PBE0": 0.094, "r²SCAN": 0.084, "PBEsol": 0.102, "PBEsol on the mesh": 0.101}, "spin_in_its_sphere_in_HSE06": {"s": 0.106, "p": -0.009}, "isotropic_a_MHz": {"HSE06": 2616, "DD-PBE0": 2411, "r²SCAN": 2522, "PBEsol": 2226, "PBEsol on the mesh": 2146}, "axial_b_MHz": {"HSE06": 31.2, "DD-PBE0": 22.2, "r²SCAN": 29.3, "PBEsol": 15.8, "PBEsol on the mesh": 16.4}, "principal_values_in_HSE06_MHz": [2679, 2585, 2585], "axis_of_b_in_HSE06": "0.58 -0.58 0.58", "quadrupole_coupling_eQVzz/h_MHz": {"HSE06": -73.9, "DD-PBE0": -69.2, "r²SCAN": -71.6, "PBEsol": -70.7, "PBEsol on the mesh": -73.2}, "η_in_HSE06": 0.0}, {"nucleus": "¹H", "count": 1, "role": "the defect's own", "place_Å": "0.45 -0.45 0.45", "from_the_nearest_atom_with_the_most_spin_Å": 2.83, "neighbours": "1 As at 1.56 Å", "spin_on_each_atom": {"HSE06": 0.003, "DD-PBE0": 0.008, "r²SCAN": 0.004, "PBEsol": 0.012, "PBEsol on the mesh": 0.008}, "spin_in_its_sphere_in_HSE06": {"s": -0.002}, "isotropic_a_MHz": {"PBEsol": 4.44, "PBEsol on the mesh": -2.29}, "axial_b_MHz": {"HSE06": 0.67, "DD-PBE0": 0.62, "r²SCAN": 0.75, "PBEsol": 0.62, "PBEsol on the mesh": 0.73}, "principal_values_in_HSE06_MHz": [-9.16, -9.16, -7.15], "axis_of_b_in_HSE06": "0.58 -0.58 0.58"}, {"nucleus": "⁷⁵As", "count": 3, "role": "the one with the most spin in HSE06", "place_Å": "0.71 2.35 0.72", "neighbours": "3 Ga at 2.45 to 2.46 Å and 1 As at 2.52 Å", "spin_on_each_atom": {"HSE06": 0.187, "DD-PBE0": 0.168, "r²SCAN": 0.182, "PBEsol": 0.148, "PBEsol on the mesh": 0.155}, "spin_in_its_sphere_in_HSE06": {"s": 0.007, "p": 0.096}, "isotropic_a_MHz": {"HSE06": 136, "DD-PBE0": 110, "r²SCAN": 127, "PBEsol": 102, "PBEsol on the mesh": 99.0}, "axial_b_MHz": {"HSE06": 64.4, "DD-PBE0": 57.8, "r²SCAN": 62.6, "PBEsol": 50.7, "PBEsol on the mesh": 54.1}, "principal_values_in_HSE06_MHz": [265, 71.9, 70.8], "axis_of_b_in_HSE06": "0.58 0.57 0.58", "quadrupole_coupling_eQVzz/h_MHz": {"HSE06": 101, "DD-PBE0": 94.2, "r²SCAN": 94.3, "PBEsol": 89.6, "PBEsol on the mesh": 90.1}, "η_in_HSE06": 0.04}, {"nucleus": "⁷⁵As", "count": 1, "caution": "Some of these results are doubtful; see the notes after them.", "place_Å": "-2.15 2.15 -2.15", "from_the_nearest_atom_with_the_most_spin_Å": 4.06, "neighbours": "3 Ga at 2.43 Å", "spin_on_each_atom": {"HSE06": 0.068, "DD-PBE0": 0.072, "r²SCAN": 0.076, "PBEsol": 0.074, "PBEsol on the mesh": 0.058}, "spin_in_its_sphere_in_HSE06": {"s": 0.005, "p": 0.029}, "isotropic_a_MHz": {"HSE06": 116, "DD-PBE0": 96.3, "r²SCAN": 132, "PBEsol": 80.5, "PBEsol on the mesh": 88.1}, "axial_b_MHz": {"HSE06": 19.4, "DD-PBE0": 20.9, "r²SCAN": 22.0, "PBEsol": 21.8, "PBEsol on the mesh": 15.1}, "principal_values_in_HSE06_MHz": [154, 96.3, 96.3], "axis_of_b_in_HSE06": "0.58 -0.58 0.58", "quadrupole_coupling_eQVzz/h_MHz": {"HSE06": -36.8, "DD-PBE0": -28.9, "r²SCAN": -30.9, "PBEsol": -20.4, "PBEsol on the mesh": -31.1}, "η_in_HSE06": 0.0, "notes_on_the_results": {"caution": ["Between the one k-point and the mesh, PBEsol differs by over a third in this shell's quadrupole coupling, so every method is rough there."]}}, {"nucleus": "⁶⁹Ga", "count": 6, "place_Å": "-6.49 -4.86 -0.81", "from_the_nearest_atom_with_the_most_spin_Å": 6.05, "neighbours": "4 As at 2.45 to 2.46 Å", "spin_on_each_atom": {"HSE06": 0.006, "DD-PBE0": 0.006, "r²SCAN": 0.006, "PBEsol": 0.007, "PBEsol on the mesh": 0.006}, "spin_in_its_sphere_in_HSE06": {"s": 0.002, "p": 0.003}, "isotropic_a_MHz": {"PBEsol": 46.4, "PBEsol on the mesh": 32.0}, "axial_b_MHz": {"HSE06": 1.29, "DD-PBE0": 1.29, "r²SCAN": 1.41, "PBEsol": 1.27, "PBEsol on the mesh": 1.27}, "principal_values_in_HSE06_MHz": [37.9, 34.1, 33.9], "axis_of_b_in_HSE06": "0.50 0.36 0.79"}, {"nucleus": "⁶⁹Ga", "count": 3, "place_Å": "2.07 0.82 2.07", "from_the_nearest_atom_with_the_most_spin_Å": 2.46, "neighbours": "4 As at 2.44 to 2.46 Å and 1 H at 2.62 Å", "spin_on_each_atom": {"HSE06": 0.003, "DD-PBE0": 0.004, "r²SCAN": 0.002, "PBEsol": 0.005, "PBEsol on the mesh": 0.005}, "spin_in_its_sphere_in_HSE06": {"s": -0.002, "p": -0.003, "d": 0.004}, "isotropic_a_MHz": {"HSE06": -25.6, "DD-PBE0": -21.2, "r²SCAN": -22.8, "PBEsol": -17.0, "PBEsol on the mesh": -13.6}, "axial_b_MHz": {"HSE06": -0.47, "DD-PBE0": -0.23, "r²SCAN": -0.65, "PBEsol": -0.02, "PBEsol on the mesh": -0.14}, "principal_values_in_HSE06_MHz": [-26.5, -25.4, -24.8], "axis_of_b_in_HSE06": "0.67 -0.33 0.67"}, {"nucleus": "⁶⁹Ga", "count": 6, "caution": "Some of these results are doubtful; see the notes after them.", "place_Å": "2.04 0.85 -3.69", "from_the_nearest_atom_with_the_most_spin_Å": 2.45, "neighbours": "4 As at 2.44 to 2.45 Å", "spin_on_each_atom": {"HSE06": 0.006, "DD-PBE0": 0.007, "r²SCAN": 0.005, "PBEsol": 0.007, "PBEsol on the mesh": 0.007}, "spin_in_its_sphere_in_HSE06": {"s": -0.001, "p": -0.002, "d": 0.004}, "isotropic_a_MHz": {"HSE06": -13.6, "DD-PBE0": -8.99, "r²SCAN": -11.5, "PBEsol": -5.06, "PBEsol on the mesh": -9.32}, "axial_b_MHz": {"HSE06": 0.59, "DD-PBE0": 0.59, "r²SCAN": 0.55, "PBEsol": 0.56, "PBEsol on the mesh": 0.5}, "principal_values_in_HSE06_MHz": [-14.7, -13.6, -12.4], "notes_on_the_results": {"caution": ["Between the one k-point and the mesh, PBEsol differs by over a third in this shell's largest hyperfine coupling, so every method is rough there."]}}, {"nucleus": "⁶⁹Ga", "count": 3, "caution": "Some of these results are doubtful; see the notes after them.", "place_Å": "4.88 0.81 4.88", "from_the_nearest_atom_with_the_most_spin_Å": 6.08, "neighbours": "4 As at 2.45 Å", "spin_on_each_atom": {"HSE06": 0.004, "DD-PBE0": 0.004, "r²SCAN": 0.004, "PBEsol": 0.004, "PBEsol on the mesh": 0.005}, "spin_in_its_sphere_in_HSE06": {"s": 0.001, "p": 0.003}, "isotropic_a_MHz": {"HSE06": 11.0, "DD-PBE0": 11.7, "r²SCAN": 11.3, "PBEsol": 13.3, "PBEsol on the mesh": 30.0}, "axial_b_MHz": {"HSE06": 1.3, "DD-PBE0": 1.36, "r²SCAN": 1.41, "PBEsol": 1.39, "PBEsol on the mesh": 1.09}, "principal_values_in_HSE06_MHz": [13.6, 9.8, 9.67], "axis_of_b_in_HSE06": "0.58 -0.57 0.58", "notes_on_the_results": {"caution": ["Between the one k-point and the mesh, PBEsol differs by over a third in this shell's largest hyperfine coupling, so every method is rough there."]}}], "agreement_between_methods": {"about": "Each is against HSE06. The overlap is 1 − Σ|s − s′|/Σ(|s| + |s′|) over all atoms, and is 1 where their spins are the same. The counts and the mean are over the shells above that have a principal value of 5 MHz or more in HSE06, and the mean is of the changes' sizes, in the principal value whose axis lies nearest to that of HSE06's largest.", "DD-PBE0": {"overlap_of_the_atoms'_spins": 0.94, "shells_with_the_same_sign_of_a": "8 of 8", "same_strongest_shell": true, "mean_change_in_the_largest_principal_value_percent": 23}, "r²SCAN": {"overlap_of_the_atoms'_spins": 0.97, "shells_with_the_same_sign_of_a": "8 of 8", "same_strongest_shell": true, "mean_change_in_the_largest_principal_value_percent": 9}, "PBEsol": {"overlap_of_the_atoms'_spins": 0.88, "shells_with_the_same_sign_of_a": "7 of 8", "same_strongest_shell": true, "mean_change_in_the_largest_principal_value_percent": 43}}, "host_crystal": {"space_group": "F-43m", "primitive_cell_Å": ["2.8340 -2.8341 0.0000", "-2.8340 0.0000 -2.8340", "2.8340 2.8341 0.0000"], "supercell_matrix": [[3, 6, 3], [3, 0, 3], [3, 0, -3]], "nearest_image_Å": 17}, "run_times": ["a rough start in PBEsol or PBEsol+U, an HSE06 relaxation, and the couplings in HSE06 and then in the three other methods, and in PBEsol on a mesh, in VASP (217 atoms): 7,733 s on 32 vCPUs (AMD EPYC)."]}